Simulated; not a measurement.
{"formula": "Ag2InAlTe4", "space_group": "I-4", "property": "point defect", "of": {"defect": "N on Te's site"}, "method": {"name": "HSE06 supercell at one k-point, with the atoms held where r²SCAN+rVV10 left them after a search in PBEsol, and corrected for its size", "program": "VASP 6.6.1, with our DFT code for the band gap and the permittivities, and pydefect 0.10.1 for the correction", "known_error": "Only two deep acceptors' levels were checked, which were 0.06 and 0.13 eV deeper than measured."}, "notes": ["Charges from +1 to −1 were calculated, in a supercell of 48 atoms whose images lie 11.9 Å apart. There, at one mean-value k-point, away from Γ, VASP relaxed eight defect structures with PBEsol, and then, with r²SCAN+rVV10, the best at each charge that the defect held. A relaxation stops, often at its first step in the second functional, once it is predicted to gain under 4 meV more in the first or 8 meV in the second, and that gain is counted. One that runs out of steps may have up to 50 meV left. The size correction (after Kumagai and Oba) uses a static permittivity of 10.6 to 10.9 by axis.", "Only the nearest neighbours are listed, so longer bonds may be left out.", "A shallow level's depth isn't the hybrid's own, since the model takes its mass and permittivity from the study in r²SCAN.", "The remaining notes are on the crystal's structure and ground state.", "r²SCAN+rVV10 puts Cu's and Ag's filled d levels too high, so such a compound's gap is typically 0.6 to 1.1 eV too narrow, and can close.", "With spin–orbit coupling a gap in r²SCAN+rVV10 is usually too narrow, so it needn't be nearer the real one than the gap without."], "caution": "Some of these results are doubtful; see the notes after them.", "values": {"host_band_gap_eV": 1.52, "stable_charges": [0, -1], "transition_levels": [{"charges": "0/-1", "above_valence_band_eV": 0.05, "below_conduction_band_eV": 1.48, "kind": "shallow acceptor"}]}, "structure": {"cell": {"a": 6.407, "c": 12.401}, "sites": [["Ag", "2a", 0, 0, 0], ["Ag", "2c", 0, 0.5, 0.25], ["In", "2b", 0, 0, 0.5], ["Al", "2d", 0, 0.5, 0.75], ["Te", "8g", 0.2374, 0.2584, 0.8693]], "relaxed_in": "r²SCAN+rVV10", "starting_structure": "a calculated one, made by putting other elements into a structure from the Materials Project or the Crystallography Open Database and relaxing it with the learned potential PET-OMat"}, "ground_state": {"method": "r²SCAN+rVV10", "program": "our DFT code", "energy_above_hull_meV_per_atom": 0, "magnetic_order": "none"}, "notes_on_the_results": {"notes": ["VASP then ran HSE06 on two of the defect's structures and on the perfect cell, with the atoms held. Those are the states that were stable in r²SCAN or might become so, and the hybrid hasn't tested any other charge. The valence-band top is the perfect cell's highest level, moved by r²SCAN's step from its k-point to the true top, and the gap of 1.5 eV is HSE06's by our DFT code. These values leave out spin–orbit coupling, which narrows the ground state's gap by 0.18 eV.", "As the Fermi level rises through the gap, the defect's charge goes from 0 to −1. (0/−1) is shallow: no deeper state of its hole was found, and a hydrogen-like model with a calculated band mass of 0.38 free-electron masses binds it by roughly 0.046 eV. No positive state was found to be stable in the gap.", "Counting from the valence-band top, the study from r²SCAN+rVV10's energies, in the same gap, has (0/−1) shallow, about 0.046 eV from the valence-band top by a hydrogen-like model.", "At a charge of −1, it has 1 Al at 1.81 Å, 1 In at 2.13 Å and 2 Ag at 2.24 Å, where Te had 1 Al at 2.63 Å, 2 Ag at 2.78 Å and 1 In at 2.80 Å, and lies 0.4 Å off the site, and 2 Ag atoms have moved 0.8 Å towards the defect's site.", "In HSE06 some of the charge is in a band at a charge of 0, so that state is left out.", "These further numbers aren't settled. A state at a charge of 0 isn't counted, since some of the charge is in a band. If it is counted, then by HSE06's own states, at 0 and −1, (0/−1) lies 0.01 eV inside the valence band. The energy of so spread a hole depends on the cell. At its one k-point, the perfect crystal's highest filled level lies 0.19 eV below the valence-band top, and the hole gains up to 0.09 eV by exchange with itself."]}, "run_times": {"this_property": ["Our DFT code, r²SCAN single point, 2 runs (8 atoms): 15 s (36 k-points) and 30 s (144 k-points) on 4 vCPUs (Intel Xeon).", "Our DFT code, r²SCAN single point with band energies, 3 runs (8 atoms): from 8 s (36 k-points, bands at 3 k-points) to 37 s (36 k-points, bands at 49 k-points) on 4 vCPUs, summing to 64 s.", "Our DFT code, HSE06 single point with band energies (8 atoms, 75 k-points, bands at 3 k-points): 99 s on 16 vCPUs (AMD EPYC).", "Our DFT code, r²SCAN DFPT Γ-point phonons, permittivity and Born charges with their ground state (8 atoms, 5×5×5 k-mesh, 7×7×7 k-mesh for the density and further k-points of its own for the field's response): 2.3 min on 16 vCPUs (AMD EPYC).", "pydefect, finite-size charge corrections, 8 runs: 2 to 3 s each on 4 vCPUs (AMD EPYC), summing to 19 s.", "Its runs, timed or not, include those on the perfect crystal, and the semilocal search for the defect's structures."]}}